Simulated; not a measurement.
{"formula": "ZnMnCr4Te8", "space_group": "F-43m", "property": "electronic permittivity and Born charges", "method": {"name": "HSE06 perturbation theory, with the ions held, on the structure from r²SCAN+rVV10, in its magnetic order", "program": "dft", "known_error": "In our tests of HSE06 on 15 magnetic insulators, beside four in which it gave no value or didn't finish, the electronic permittivity was typically 6% from the measured one, and no crystal's mean error was much over 10%, except in two compounds of Eu, whose values were 20 and 51% too high."}, "notes": ["The indices and the reflectance, at normal incidence, hold well below the gap and above the vibrations, and the polarisability is by Clausius and Mossotti's relation.", "Tensors have x along a and y in the plane of a and b, and a Born tensor is that of the atom at its site's listed position, with a row for each direction of the field. An element's sites are numbered in the structure's order.", "The structure's stability wasn't tested in HSE06.", "The remaining notes are on the crystal's structure and ground state.", "r²SCAN+rVV10 can choose the wrong magnetic order, or give one to a crystal that really has none."], "caution": "Some of these results are doubtful; see the notes after them.", "values": {"electronic_permittivity": 11.5, "refractive_index": 3.38, "principal_refractive_indices": [3.384, 3.384, 3.384], "birefringence": 0.0, "reflectance_below_the_gap": 0.296, "electronic_polarisability_Å3_per_formula_unit": 68.8, "electronic_permittivity_tensor": [[11.5, 0, 0], [0, 11.5, 0], [0, 0, 11.5]], "born_charges_e": [{"site": "Zn", "mean": 2.16}, {"site": "Mn", "mean": 1.74}, {"site": "Cr", "mean": 1.27, "tensor": [[1.27, 0.53, 0.53], [0.53, 1.27, 0.53], [0.53, 0.53, 1.27]]}, {"site": "Te1", "mean": -0.97, "tensor": [[-0.97, -0.13, -0.13], [-0.13, -0.97, -0.13], [-0.13, -0.13, -0.97]]}, {"site": "Te2", "mean": -1.27, "tensor": [[-1.27, -0.1, -0.1], [-0.1, -1.27, -0.1], [-0.1, -0.1, -1.27]]}]}, "structure": {"cell": {"a": 11.404}, "sites": [["Zn", "4a", 0, 0, 0], ["Mn", "4c", 0.25, 0.25, 0.25], ["Cr", "16e", 0.6251, 0.6251, 0.6251], ["Te", "16e", 0.3852, 0.3852, 0.3852], ["Te", "16e", 0.8658, 0.8658, 0.8658]], "relaxed_in": "r²SCAN+rVV10", "starting_structure": "a guess, made by putting other elements into another crystal's structure, and relaxing or resizing it with learned potentials"}, "ground_state": {"method": "r²SCAN+rVV10", "program": "dft", "energy_above_hull_meV_per_atom": 0, "magnetic_order": "ferromagnetic"}, "notes_on_the_results": {"notes": ["The DFT code puts the error of ε∞ from its k-points at 0.16, or 1.4% of its mean, which is within the 5% that we allow.", "Where the gap without exact exchange is narrow or closed, as it is here, HSE06's electronic permittivity can be far off.", "Spin–orbit coupling closes the gap in r²SCAN+rVV10, so these values, which leave it out, may be far off.", "The remaining notes are on the crystal's structure and ground state.", "The gap depends on the magnetic order: on the k-points of the final runs in r²SCAN+rVV10, an order with opposed spins at +14.5 meV per Mn or Cr atom has a gap about 0.4 eV wider than the given order's.", "Calculated moments can open a gap as narrow as this crystal's in one that is really a metal, as r²SCAN's do in TaSe₂, though a real gap may also be wider."]}, "run_times": {"this_property": ["HSE06 single point (14 atoms, 3×3×3 k-mesh, spin-polarised): 54 s on 16 vCPUs (AMD EPYC).", "HSE06 DFPT permittivity and Born charges with their ground state (14 atoms, 3×3×3 k-mesh, 6×6×6 k-mesh for the field's response in a reduced basis, 2×2×2 k-mesh for the exact exchange in that response, spin-polarised): 29 min on 32 vCPUs (AMD EPYC).", "Together these used 16 vCPU-hours."]}}